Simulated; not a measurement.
{"formula": "Y5ZrZn4", "space_group": "P4/mmm", "property": "orbital make-up of the electronic states", "method": {"name": "r²SCAN, with Löwdin's projections of the states", "program": "our DFT code", "known_error": "In our tests on 61 crystals, our DFT code and VASP agreed within 0.05 eV on a centre and 1 point on a share nine times in ten, but another choice of orbitals often changes a share by 10 to 60% of itself, and typically moves a centre by 0.1 eV, or by 0.3 for an early metal's d and 0.7 for a metal's p."}, "notes": ["Our DFT code projects the states on free atoms' orbitals, made orthogonal by Löwdin's method, and our own script averages over energy, so counts and shares are approximate.", "A shell's centre is the mean energy of the middle 80% of its filled states, over all its element's atoms, and its marks are the means around their 10% and 90% points. Its count includes its share of the bonds, so a formally empty shell has one too.", "In our tests against measurement (in arXiv:1505.05245 and arXiv:2007.11150), r²SCAN put the d states of Zn and Cd 1.6 to 3.2 eV too high.", "Energies are from the Fermi level, and states are counted down to −17 eV. A shell may have gaps between its marks, so its centre is a mean and needn't be a level. Weight in a distant band can pull a mark far out, and the centre too.", "Densities of states are of both spins, and are converged to about 5%, except beside narrow peaks and in dips. Those at the Fermi level are averaged over about 0.1 eV, so beside a steep edge they take in its tail.", "The rest of the states lies in shells that aren't named, such as most elements' outer s, or in no orbital, as between the atoms. Most metals' empty p shells aren't projected on, so their neighbours' counts and shares take in part of that weight.", "The d shell of Y is wide enough to take in part of the neighbours' states, so its weight in the filled states and at the Fermi level can be too high.", "The remaining notes are on the crystal's structure and ground state.", "r²SCAN can give a metal moments that are too large, or that the real one lacks, and can choose the wrong order."], "structure": {"cell": {"a": 3.534, "c": 19.04}, "sites": [["Y", "1a", 0, 0, 0], ["Y", "2g", 0, 0, 0.1887], ["Y", "2g", 0, 0, 0.3799], ["Zr", "1d", 0.5, 0.5, 0.5], ["Zn", "2h", 0.5, 0.5, 0.0945], ["Zn", "2h", 0.5, 0.5, 0.2842]], "relaxed_in": "r²SCAN", "starting_structure": "a calculated one from the Alexandria database"}, "values": {"filled_shells": {"Y 4d": {"electrons_per_atom": 2.4, "centre_eV": -1.59, "lower_mark_eV": -4.4, "upper_mark_eV": -0.3}, "Zr 4d": {"electrons_per_atom": 3.1, "centre_eV": -0.89, "lower_mark_eV": -1.9, "upper_mark_eV": -0.3}, "Zn 3d": {"electrons_per_atom": 9.9, "centre_eV": -7.2, "lower_mark_eV": -7.3, "upper_mark_eV": -7.1}}, "states_at_the_fermi_level_per_eV_per_atom": 0.91, "mean_states_per_eV_per_atom_in_ranges_from_the_fermi_level": {"−1.5 to 0 eV": 0.84, "−0.3 to 0 eV": 0.87, "0 to 0.3 eV": 0.88, "0 to 1.5 eV": 0.73}, "shares_at_the_fermi_level_percent": {"Y 4d": 66, "Zr 4d": 9, "Zn 3d": 1, "the rest": 25}, "states_at_the_fermi_level_per_eV_per_atom_of_its_element": {"Y 4d": 1.2, "Zr 4d": 0.78, "Zn 3d": 0.022}}, "ground_state": {"method": "r²SCAN", "program": "our DFT code", "energy_above_hull_meV_per_atom": 40, "magnetic_order": "antiferromagnetic"}, "notes_on_the_results": {"notes": ["Within 1.5 eV of the Fermi level the density of states, per eV and atom and averaged over about 0.1 eV, is highest (0.97) at the upper end of that range. Within 1.5 eV of the Fermi level it is lowest (0.45) at +1.00 eV."]}, "run_times": {"this_property": ["Our DFT code, r²SCAN single point with density of states (20 atoms, 7×7×7 k-mesh, 13×13×13 k-mesh for the density of states, spin-polarised): 2.6 min on 16 vCPUs (AMD EPYC)."]}}